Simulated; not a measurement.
{"step": "Al(CH3)2Cl* → Al(CH3)2* + Cl*", "covered_by": "PF3*, 3 in the cell, or 3.2 a nm²", "face": "NiAl(110)", "about": "Part of a network of reactions for the thermal atomic layer deposition of NiAl on itself. The slab was cut from the crystal at rev-vdW-DF2's lattice (a = 2.881 Å), and is 6.2 Å thick, with its lowest 50% of atoms held and Al and Ni outermost. In rev-vdW-DF2 it had the lowest surface energy of 8 endings of 5 low-index faces that aren't polar, each in its smallest cell, at chemical potentials midway between those of the film's equilibria with its two neighbouring solids. In rev-vdW-DF2's tests of this slab with Cl, CO and an adatom, a finer k-mesh than the energies' moved an energy of adsorption by up to 0.02 eV (1.2%), a wider cell (where the site was the same) by 0.01 eV (1.1%), and more held layers by 0.04 eV (2.9%), where the percentages are of those energies' mean size.", "method": "Plane-wave PAW DFT in our DFT code. rev-vdW-DF2 made the structures and vibrations, from starts that learned potentials proposed, and r²SCAN+rVV10, optB88-vdW and RPBE are single points on those structures. optB88-vdW is close kin to rev-vdW-DF2, so their agreement shows little. RPBE has no dispersion, so it binds large fragments too weakly, to the slab and to each other. A star marks what is adsorbed. Energies are electronic, with no zero-point energy unless they say so. PET-MAD ran with D3 dispersion. The slab is Al32Ni32, with its lowest 32 atoms held, in a cell of 0.94 nm² by 25 Å, with a dipole correction. Its k-mesh is 2×2 shifted for structures and 3×3 for energies, which are extrapolated from a Gaussian smearing of 0.2 eV. Each energy had a search for lower electronic states. rev-vdW-DF2's also tested for a magnet, and the other methods have spin only where it found one. In a bond or a structure the slab's atoms are marked (s) and the layer's (l), and z is from the slab's highest atom under the layer alone. Atoms count as bonded within 1.22 times the sum of their covalent radii plus 0.1 Å, and hollows of different stacking aren't told apart. Wavenumbers are with the slab held still, so by the reduced mass the stretch of a bond to one of its atoms is too low, by up to about half where that atom is much the lighter. The layer is held still too, so the stretch of a heavy atom's bond to one of its light atoms can be several times too low. The layer's copies are spectators, and whatever the equation names is added to them. Every structure has that same count, which stay whole on the slab but are arranged anew, and its energy is taken against the layer alone, as its own search arranged it, which needn't be the lowest way. What is added can squeeze the spectators into the rest of a small cell, which can cost more than on a wide face at this coverage. Only a metal atom that is added, bare or in a complex, may bond to spectators, and not if one of its ligands is their like. Any other bond to one counts as another species, and so as another step. Whether such a layer would form, or last at a process's temperature, isn't tested here. Each reactant and product is at its lowest found, in a cell of its own with the whole layer. But Al(CH3)2Cl* was sought by landing the free molecule, so a lower form may lie behind a barrier. A path may pass through such a form, and the values still count from the given one.", "the_layer_alone_in_rev-vdW-DF2": {"copies_by_their_bonds": {"P to 1 Ni": 3}}, "search": "The learned potential PET-MAD began 18 scans and 40 guesses with the bonds half made, tried tops in 64 further arrangements of the spectators, and refined the lowest. DFT tried 2 of its lowest paths, and a lower one may exist. Moves between sites, of the spectators too, are taken to be faster than the step.", "known_errors": ["Against 15 barriers of small molecules on Ru, Rh, Ir and NiAl, derived from measurements (three are those of functionals that match molecular beams, one of them RPBE), the mean absolute error was 0.41 eV (46% of the mean size) in rev-vdW-DF2, 0.50 (55%) in r²SCAN+rVV10, 0.35 (39%) in optB88-vdW and 0.16 (18%) in RPBE. On average rev-vdW-DF2 put the 7 from the gas 0.56 eV (77%) too low, the 5 splittings on the surface 0.29 eV (31%) too low and the 3 recombinations 0.28 eV (22%) too high. In rev-vdW-DF2, 29 differences between them of over 0.2 eV (0.87 on average) were 58% off, and 86% had the right sign. So rev-vdW-DF2 missed our pass mark (0.2 eV and 25%, with differences under 50% off and 85% right in sign). RPBE met it. Trends between faces are barely tested. No measured case had a halogen, a precursor or a large ligand, or was on Mo or a silicide.", "In all 26 whole reactions that were checked against tabulated enthalpies (of metal halides, carbonyls and RuO₄), all four methods put the way from the gaseous precursor to the film too far uphill, by a mean 1.6 to 1.9 eV a molecule (47% to 57% of the mean size). Their spread doesn't show this error, and how it's shared among the steps is unknown.", "That check is of clean faces. Among spectators only two values were checked, water's binding among O on Ru and CO's barrier to burning among O on Rh (with 0.44 of a layer, against the measured 0.5), and the mean absolute error was 0.18 eV (20% of the mean size) in rev-vdW-DF2, 0.33 (37%) in r²SCAN+rVV10, 0.18 (21%) in optB88-vdW and 0.27 (30%) in RPBE. These are too few for a pass.", "A lower arrangement may exist. A fragment that is no step's reactant has seldom had such a start.", "Of 161 random states and tops on covered faces, a search twice as long from another seed found one lower by over 0.1 eV for 29 (18%), by 1.12 eV at most, and only a higher one for 25. It found one for 1 of the 2 that had none.", "In 14 random cases with no spin in the narrower cells, VASP's r²SCAN+rVV10 gave the saddles' heights over their two ends within 0.008 eV of this program's on average (1.0% of their mean size), and 0.04 eV at worst."], "outcome": "In DFT a rough band between a minimum of the reactants and one of the products showed no saddle above both, so the top is the highest minimum on it.", "top_above_the_reactants_eV": {"covered": {"rev-vdW-DF2": 0.12, "r²SCAN+rVV10": 0.06, "optB88-vdW": 0.18, "RPBE": 0.22, "range": "0.16 eV, 110% of their mean size (0.12 eV without RPBE)"}, "clean": {"rev-vdW-DF2": 0.21, "r²SCAN+rVV10": 0.13, "optB88-vdW": 0.27, "RPBE": 0.31}}, "top_above_the_free_molecule_eV": {"covered": {"rev-vdW-DF2": -0.69, "r²SCAN+rVV10": -0.97, "optB88-vdW": -0.76, "RPBE": 0.96, "range": "1.93 eV, 228% of their mean size (0.28 eV without RPBE)", "signs": "differ, but only by RPBE's"}, "clean": {"rev-vdW-DF2": -0.95, "r²SCAN+rVV10": -1.15, "optB88-vdW": -0.95, "RPBE": 0.05}}, "rise_of_the_top_from_the_clean_face_eV": {"rev-vdW-DF2": 0.26, "r²SCAN+rVV10": 0.18, "optB88-vdW": 0.19, "RPBE": 0.91, "range": "0.73 eV, 190% of their mean size (0.08 eV without RPBE)", "signs": "agree"}, "entrance": "PET-MAD pressed the molecule through the layer onto the slab and lifted it off in several ways, and DFT relaxed only the highest point of the lowest one or two, with the height of its centre held and springs that keep its bonds from stretching far, which can raise it. A point whose layer then moved by over 0.8 Å is passed over, so the easiest way in may be lower. It lay 4.7 Å from the slab, and at -0.30 eV against the free molecule in rev-vdW-DF2. So no clear barrier over the gas was seen, but the potential may hide one further in.", "rates": {"about": "By transition-state theory, at kT/h over the highest in free energy of the top and the two sides, with no tunnelling, diffusion or count of equivalent paths. Where two fragments meet, a constant is per site, and is to be multiplied by both coverages. The adsorbate's atoms vibrate harmonically on a rigid slab, with imaginary modes and those under 50 cm⁻¹ raised to that, which understates the entropy of what is loosely bound. They leave out the layer's own vibrations and the entropy of its arrangements. The products apart have no energy here, so no rise to them is counted.", "°C": [200, 300, 400], "forward": {"rev-vdW-DF2_zero_point_change_to_the_top_eV": 0.0, "rev-vdW-DF2_prefactor_over_the_top_at_300_°C_per_s": "1.4e+13", "log10_rate_constant_per_s": {"rev-vdW-DF2": [11.8, 12.1, 12.3], "r²SCAN+rVV10": [12.4, 12.6, 12.7], "optB88-vdW": [11.2, 11.6, 11.9], "RPBE": [10.7, 11.2, 11.5], "range": [1.7, 1.4, 1.2], "range_without_RPBE": [1.2, 1.0, 0.8]}}, "from_the_gas": {"about": "Of an ideal gas that is trapped at every collision, and then either leaves or takes this step, on 15 sites a nm². It assumes a free way to where the path begins, which may be a ready hole in the layer, so the real chance may be orders of magnitude lower.", "collisions_per_site_and_s_at_10_Pa": [8400.0, 7600.0, 7000.0], "log10_chance_per_collision_if_the_way_in_is_free": {"rev-vdW-DF2": [0.0, -0.2, -0.6], "r²SCAN+rVV10": [0.0, 0.0, 0.0], "optB88-vdW": [0.0, -0.1, -0.3], "RPBE": [-16.4, -14.3, -12.8], "range": [16.4, 14.3, 12.8], "range_without_RPBE": [0.0, 0.2, 0.6]}}}, "in_rev-vdW-DF2": {"apart": {"Al(CH3)2Cl*": "Al to 1 Ni; Cl to 1 Al", "Al(CH3)2*": "Al to 2 Al and 2 Ni"}, "along_the_path": {"before": {"eV_against_the_top_on_the_structures_mesh": -0.04, "parting_Al1–Cl10_Å": 2.43, "bonded": "Al to 1 Ni; Cl to 1 Al and 1 Ni"}, "top": {"eV_against_the_top_on_the_structures_mesh": 0.0, "parting_Al1–Cl10_Å": 3.32, "bonded": "Al to 2 Al and 2 Ni; Cl to 1 Al and 1 Ni"}, "after": {"eV_against_the_top_on_the_structures_mesh": 0.0, "parting_Al1–Cl10_Å": 3.32, "bonded": "Al to 2 Al and 2 Ni; Cl to 1 Al and 1 Ni"}}, "at_the_top": {"bonds_to_the_slab_Å": {"Al1–Ni(s)": [2.51, 2.75], "Al1–Al(s)": [2.91, 3.03], "Cl10–Al(s)": [2.37], "Cl10–Ni(s)": [2.38]}, "own_bonds_Å": {"Al1–C2": 1.97, "Al1–C6": 1.98}, "bader_charge_e": -0.13, "bader_charges_e": {"Al1": 1.93, "C2": -0.72, "C6": -0.71, "Cl10": -0.69}, "work_function_eV": {"the_layer_alone": 5.2, "with_it": 5.1}, "wavenumbers_cm-1": "48 76 98 117 126 146 150 192 207 217 232 308 554 575 590 627 651 710 1156 1169 1386 1395 1406 1418 2932 2936 3003 3011 3035 3087", "to_the_nearest_spectators_Å": ["H5–F(l) 2.26", "Al1–F(l) 3.39", "Cl10–P(l) 3.42"], "structure_Å": "Al1 0.00 0.00 1.96; C2 -1.34 0.78 3.17; H3 -0.76 1.17 4.03; H4 -2.01 0.00 3.56; H5 -1.95 1.60 2.80; C6 1.50 -0.61 3.11; H7 1.80 0.32 3.63; H8 2.41 -1.06 2.69; H9 1.08 -1.29 3.87; Cl10 1.14 3.12 1.82; Al(s) -1.95 1.02 -0.12; Al(s) 1.47 -1.39 -0.13; Ni(s) 0.51 0.85 -0.35; Ni(s) -1.03 -1.29 -0.24; Al(s) -0.24 3.27 -0.10; Ni(s) 2.31 3.36 -0.23; F(l) -4.11 2.21 3.00; F(l) -2.06 -2.51 2.94; P(l) -1.43 5.38 2.04"}}, "notes": ["In RPBE the reactant lies above the free molecule at this structure, so barriers and rates from that state mean little there."], "doubts": ["Some of these results are doubtful; see the notes after them."], "notes_on_the_results": {"doubts": ["On PET-MAD 7 of 56 starts of Al(CH3)2Cl* broke up, so it may split where it reaches the slab, as most of those starts put it in a ready hole in the layer. Its state is only the lowest that stayed whole."]}, "run_times": ["a search for a fragment's layers with the learned potential PET-MAD (96 atoms): 1,125 s on 16 vCPUs (AMD EPYC).", "anneals by molecular dynamics, and relaxations with a learned potential, and not DFT (76 atoms): 105 s on one shared H100.", "relaxations with a learned potential, and not DFT (76 atoms): 1 s on one shared H100.", "rev-vdW-DF2 relaxation of a slab in our DFT code, 5 runs (76 atoms): 41 to 87 s each on 16 vCPUs (AMD EPYC).", "rev-vdW-DF2 single point on a slab in our DFT code, with a search for lower electronic states, 4 runs (76 to 86 atoms): 14 to 389 s each on 16 vCPUs (AMD EPYC, Intel Xeon).", "a search for a fragment's poses with the learned potential PET-MAD (74 atoms): 633 s on 16 vCPUs (AMD EPYC).", "a search for a step's saddles with the learned potential PET-MAD, 2 runs (74 to 86 atoms): 718 to 1,323 s each on 16 vCPUs (AMD EPYC, Intel Xeon).", "a search for a fragment's poses among spectators with the learned potential PET-MAD (86 atoms): 1,097 s on 16 vCPUs (Intel Xeon).", "rev-vdW-DF2 search for a saddle and its ends in our DFT code, with the learned potential PET-MAD choosing the steps (86 atoms): 973 s on 16 vCPUs (Intel Xeon).", "r²SCAN+rVV10 single point on a slab in our DFT code, with a search for lower electronic states, 2 runs (76 to 86 atoms): 157 to 190 s each on 16 vCPUs (AMD EPYC, Intel Xeon).", "optB88-vdW single point on a slab in our DFT code, with a search for lower electronic states, 2 runs (76 to 86 atoms): 36 to 42 s each on 16 vCPUs (AMD EPYC).", "RPBE single point on a slab in our DFT code, with a search for lower electronic states, 2 runs (76 to 86 atoms): 26 s each on 16 vCPUs (AMD EPYC).", "rev-vdW-DF2 force constants of an adsorbate by finite differences in our DFT code, 2 runs (86 atoms): 417 to 427 s each on 16 vCPUs (AMD EPYC, Intel Xeon)."]}